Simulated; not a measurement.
{"formula": "La2Ru2Ga", "space_group": "C2/c", "property": "Bader charges", "method": {"name": "r²SCAN, with Bader's analysis of the density", "program": "our DFT code", "known_error": "In our tests on over 100 crystals, our DFT code's and VASP's mean charges of an element differed by 0.01 e in the median, and by about 0.3 e at most, in perchlorates, where our DFT code's match a calculation with all the electrons."}, "notes": ["A Bader charge is not an oxidation state: in a salt it's usually smaller, and in an alloy it also counts how the atoms share the space.", "Our own script averages the atoms' charges, and gives any maximum of the density on a bond between two like atoms of a non-metal or metalloid to those atoms.", "Electrons between the atoms, as in an electride, count as an atom's unless the density has a maximum there."], "values": {"mean_charges_e": {"La": 1.2, "Ru": -1.12, "Ga": -0.16}, "mean_basin_volumes_Å3": {"La": 22.5, "Ru": 23.1, "Ga": 19.1}}, "structure": {"cell": {"a": 10.109, "b": 5.901, "c": 7.917, "beta": 110.88}, "sites": [["La", "8f", 0.1505, 0.1456, 0.1568], ["Ru", "8f", 0.1375, 0.3421, 0.5322], ["Ga", "4e", 0, 0.5927, 0.25]], "relaxed_in": "r²SCAN", "starting_structure": "a calculated one from the Open Quantum Materials Database"}, "ground_state": {"method": "r²SCAN", "program": "our DFT code", "energy_above_hull_meV_per_atom": 31, "magnetic_order": "none"}, "run_times": {"this_property": ["Our DFT code, r²SCAN single point with Bader charges (10 atoms, 400 k-points): 17 s on 16 vCPUs (AMD EPYC)."]}}